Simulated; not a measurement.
{"series": "The ions of Mo(CO)5L (L neutral), in the gas", "what_changes": "the ligand L", "about": "These values are gathered from the members' own records, and the series may have further members that aren't given here. A pair of members is compared in the methods that have both. The methods disagree on it if two put it in opposite orders, each by more than any stated margin, and it's otherwise too close to tell if one is within that margin. Signs are counted likewise. A percentage is null where the mean size is within the margin. Agreement between methods doesn't show that they're right.", "quantities": [{"quantity": "the vertical ionisation energy, in eV", "methods_and_checks": ["Single points in PySCF, in a triple-zeta basis with diffuse functions (quadruple zeta for CCSD(T)), on ωB97X-D3(BJ) structures, with a shared spin–orbit shift and, unless the value is vertical, zero-point energy. A member may never have been made. The check that follows covers only the members that are marked as within it. On 24 measured vertical ionisation energies of transition metals' compounds (d⁰ and d¹⁰ halides and oxides, metallocenes and two carbonyls), ωB97M-V is off by a mean of 0.22 eV (2.3%), which passes the limit of 5% that was set beforehand, as do its trends."], "members": [{"member": "Mo(C2H4)(CO)5 (L = C2H4, ethylene)", "ωB97M-V": 7.79, "PBE0-D3(BJ)": 8.08, "r²SCAN-D4": 8.2, "B2GP-PLYP-D3(BJ)": 8.17}, {"member": "Mo(vtms)(CO)5 (L = vtms, vinyltrimethylsilane)", "ωB97M-V": 7.65, "PBE0-D3(BJ)": 7.91, "r²SCAN-D4": 8.01, "B2GP-PLYP-D3(BJ)": 8.04}, {"member": "Mo(C2Me2)(CO)5 (L = C2Me2, 2-butyne)", "ωB97M-V": 7.33, "PBE0-D3(BJ)": 7.56, "r²SCAN-D4": 7.62, "B2GP-PLYP-D3(BJ)": 7.7}, {"member": "Mo(CO)6 (L = CO, carbonyl)", "note": "It's within the check. ωB97M-V lies 0.34 eV outside the other functionals' range for this value, so the main value is unsure. In smaller compounds of transition metals where it did so, CCSD(T) usually lay towards the others.", "ωB97M-V": 8.34, "PBE0-D3(BJ)": 8.68, "r²SCAN-D4": 8.8, "B2GP-PLYP-D3(BJ)": 8.72}, {"member": "Mo(CO)5(N2) (L = N2, dinitrogen)", "note": "It's within the check. ωB97M-V lies 0.37 eV outside the other functionals' range for this value, so the main value is unsure. In smaller compounds of transition metals where it did so, CCSD(T) usually lay towards the others.", "ωB97M-V": 8.08, "PBE0-D3(BJ)": 8.45, "r²SCAN-D4": 8.59, "B2GP-PLYP-D3(BJ)": 8.5}, {"member": "Mo(CO)5(CNMe) (L = CNMe, methyl isocyanide)", "note": "It's within the check. ωB97M-V lies 0.32 eV outside the other functionals' range for this value, so the main value is unsure. In smaller compounds of transition metals where it did so, CCSD(T) usually lay towards the others.", "ωB97M-V": 7.49, "PBE0-D3(BJ)": 7.81, "r²SCAN-D4": 7.91, "B2GP-PLYP-D3(BJ)": 7.87}, {"member": "Mo(CO)5(PF3) (L = PF3, trifluorophosphine)", "note": "ωB97M-V lies 0.32 eV outside the other functionals' range for this value, so the main value is unsure. In smaller compounds of transition metals where it did so, CCSD(T) usually lay towards the others.", "ωB97M-V": 8.47, "PBE0-D3(BJ)": 8.79, "r²SCAN-D4": 8.88, "B2GP-PLYP-D3(BJ)": 8.86}, {"member": "Mo(CO)5(PH3) (L = PH3, phosphine)", "ωB97M-V": 7.86, "PBE0-D3(BJ)": 8.14, "r²SCAN-D4": 8.24, "B2GP-PLYP-D3(BJ)": 8.23}, {"member": "Mo(CO)5(PMe3) (L = PMe3, trimethylphosphine)", "ωB97M-V": 7.5, "PBE0-D3(BJ)": 7.75, "r²SCAN-D4": 7.85, "B2GP-PLYP-D3(BJ)": 7.88}, {"member": "Mo(CO)5(NMe3) (L = NMe3, trimethylamine)", "ωB97M-V": 7.39, "PBE0-D3(BJ)": 7.67, "r²SCAN-D4": 7.79, "B2GP-PLYP-D3(BJ)": 7.79}, {"member": "Mo(CO)5(py) (L = py, pyridine)", "note": "ωB97M-V lies 0.31 eV outside the other functionals' range for this value, so the main value is unsure. In smaller compounds of transition metals where it did so, CCSD(T) usually lay towards the others.", "ωB97M-V": 7.19, "PBE0-D3(BJ)": 7.49, "r²SCAN-D4": 7.61, "B2GP-PLYP-D3(BJ)": 7.6}, {"member": "Mo(CO)5(OH2) (L = OH2, aqua)", "note": "ωB97M-V lies 0.32 eV outside the other functionals' range for this value, so the main value is unsure. In smaller compounds of transition metals where it did so, CCSD(T) usually lay towards the others.", "ωB97M-V": 7.6, "PBE0-D3(BJ)": 7.92, "r²SCAN-D4": 8.03, "B2GP-PLYP-D3(BJ)": 8.01}, {"member": "Mo(CO)5(thf) (L = thf, tetrahydrofuran)", "ωB97M-V": 7.25, "PBE0-D3(BJ)": 7.54, "r²SCAN-D4": 7.62, "B2GP-PLYP-D3(BJ)": 7.66}, {"member": "Mo(CO)5(SMe2) (L = SMe2, dimethyl sulfide)", "ωB97M-V": 7.46, "PBE0-D3(BJ)": 7.73, "r²SCAN-D4": 7.81, "B2GP-PLYP-D3(BJ)": 7.85}], "agreement": {"margin": 0.05, "all methods": {"on_each_member's_sign": {"agree": 14, "disagree": 0}, "on_each_pair's_order": {"agree": 82, "disagree": 0, "too_close_to_tell": 9}}, "PBE0-D3(BJ) against ωB97M-V": {"on_each_member's_sign": {"agree": 14, "disagree": 0}, "on_each_pair's_order": {"agree": 85, "disagree": 0, "too_close_to_tell": 6}, "mean_difference": 0.294, "mean_absolute_difference_as_percent_of_the_mean_size": 3.8, "mean_absolute_difference_in_changes_between_members_as_percent_of_their_mean_size": 9.7}, "r²SCAN-D4 against ωB97M-V": {"on_each_member's_sign": {"agree": 14, "disagree": 0}, "on_each_pair's_order": {"agree": 82, "disagree": 0, "too_close_to_tell": 9}, "mean_difference": 0.397, "mean_absolute_difference_as_percent_of_the_mean_size": 5.2, "mean_absolute_difference_in_changes_between_members_as_percent_of_their_mean_size": 13.6}, "B2GP-PLYP-D3(BJ) against ωB97M-V": {"on_each_member's_sign": {"agree": 14, "disagree": 0}, "on_each_pair's_order": {"agree": 86, "disagree": 0, "too_close_to_tell": 5}, "mean_difference": 0.391, "mean_absolute_difference_as_percent_of_the_mean_size": 5.1, "mean_absolute_difference_in_changes_between_members_as_percent_of_their_mean_size": 4.2}}}, {"quantity": "the adiabatic ionisation energy, in eV", "methods_and_checks": ["Single points in PySCF, in a triple-zeta basis with diffuse functions (quadruple zeta for CCSD(T)), on ωB97X-D3(BJ) structures, with a shared spin–orbit shift and, unless the value is vertical, zero-point energy. A member may never have been made. Each ion has the lowest form that any start reached. Other isomers weren't searched for, and may lie lower. The check that follows covers only the members that are marked as within it. On 23 measured adiabatic ionisation energies of transition metals' compounds (small oxides, carbonyls, Cp compounds and three monofluorides), ωB97M-V is off by a mean of 0.22 eV (2.9%), which passes the limit of 5% that was set beforehand, as do its trends."], "members": [{"member": "Mo(C2H4)(CO)5 (L = C2H4, ethylene)", "note": "ωB97M-V lies 0.41 eV outside the other functionals' range for this value, so the main value is unsure. In smaller compounds of transition metals where it did so, CCSD(T) usually lay towards the others.", "ωB97M-V": 7.45, "PBE0-D3(BJ)": 7.87, "r²SCAN-D4": 8.03, "B2GP-PLYP-D3(BJ)": 7.97}, {"member": "Mo(vtms)(CO)5 (L = vtms, vinyltrimethylsilane)", "note": "ωB97M-V lies 0.37 eV outside the other functionals' range for this value, so the main value is unsure. In smaller compounds of transition metals where it did so, CCSD(T) usually lay towards the others.", "ωB97M-V": 7.29, "PBE0-D3(BJ)": 7.67, "r²SCAN-D4": 7.82, "B2GP-PLYP-D3(BJ)": 7.82}, {"member": "Mo(C2Me2)(CO)5 (L = C2Me2, 2-butyne)", "ωB97M-V": 6.94, "PBE0-D3(BJ)": 7.22, "r²SCAN-D4": 7.35, "B2GP-PLYP-D3(BJ)": 7.36}, {"member": "Mo(CO)6 (L = CO, carbonyl)", "note": "It's within the check. ωB97M-V lies 0.46 eV outside the other functionals' range for this value, so the main value is unsure. In smaller compounds of transition metals where it did so, CCSD(T) usually lay towards the others.", "ωB97M-V": 7.96, "PBE0-D3(BJ)": 8.42, "r²SCAN-D4": 8.61, "B2GP-PLYP-D3(BJ)": 8.51}, {"member": "Mo(CO)5(N2) (L = N2, dinitrogen)", "note": "ωB97M-V lies 0.50 eV outside the other functionals' range for this value, so the main value is unsure. In smaller compounds of transition metals where it did so, CCSD(T) usually lay towards the others.", "ωB97M-V": 7.74, "PBE0-D3(BJ)": 8.23, "r²SCAN-D4": 8.44, "B2GP-PLYP-D3(BJ)": 8.32}, {"member": "Mo(CO)5(CNMe) (L = CNMe, methyl isocyanide)", "note": "ωB97M-V lies 0.45 eV outside the other functionals' range for this value, so the main value is unsure. In smaller compounds of transition metals where it did so, CCSD(T) usually lay towards the others.", "ωB97M-V": 7.15, "PBE0-D3(BJ)": 7.6, "r²SCAN-D4": 7.76, "B2GP-PLYP-D3(BJ)": 7.7}, {"member": "Mo(CO)5(PF3) (L = PF3, trifluorophosphine)", "note": "ωB97M-V lies 0.39 eV outside the other functionals' range for this value, so the main value is unsure. In smaller compounds of transition metals where it did so, CCSD(T) usually lay towards the others.", "ωB97M-V": 8.05, "PBE0-D3(BJ)": 8.44, "r²SCAN-D4": 8.58, "B2GP-PLYP-D3(BJ)": 8.56}, {"member": "Mo(CO)5(PH3) (L = PH3, phosphine)", "note": "ωB97M-V lies 0.40 eV outside the other functionals' range for this value, so the main value is unsure. In smaller compounds of transition metals where it did so, CCSD(T) usually lay towards the others.", "ωB97M-V": 7.48, "PBE0-D3(BJ)": 7.87, "r²SCAN-D4": 8.02, "B2GP-PLYP-D3(BJ)": 7.99}, {"member": "Mo(CO)5(PMe3) (L = PMe3, trimethylphosphine)", "note": "ωB97M-V lies 0.36 eV outside the other functionals' range for this value, so the main value is unsure. In smaller compounds of transition metals where it did so, CCSD(T) usually lay towards the others.", "ωB97M-V": 7.12, "PBE0-D3(BJ)": 7.47, "r²SCAN-D4": 7.61, "B2GP-PLYP-D3(BJ)": 7.63}, {"member": "Mo(CO)5(NMe3) (L = NMe3, trimethylamine)", "note": "ωB97M-V lies 0.41 eV outside the other functionals' range for this value, so the main value is unsure. In smaller compounds of transition metals where it did so, CCSD(T) usually lay towards the others.", "ωB97M-V": 7.03, "PBE0-D3(BJ)": 7.44, "r²SCAN-D4": 7.61, "B2GP-PLYP-D3(BJ)": 7.58}, {"member": "Mo(CO)5(py) (L = py, pyridine)", "note": "ωB97M-V lies 0.41 eV outside the other functionals' range for this value, so the main value is unsure. In smaller compounds of transition metals where it did so, CCSD(T) usually lay towards the others.", "ωB97M-V": 6.84, "PBE0-D3(BJ)": 7.26, "r²SCAN-D4": 7.43, "B2GP-PLYP-D3(BJ)": 7.39}, {"member": "Mo(CO)5(OH2) (L = OH2, aqua)", "note": "ωB97M-V lies 0.44 eV outside the other functionals' range for this value, so the main value is unsure. In smaller compounds of transition metals where it did so, CCSD(T) usually lay towards the others.", "ωB97M-V": 7.15, "PBE0-D3(BJ)": 7.59, "r²SCAN-D4": 7.77, "B2GP-PLYP-D3(BJ)": 7.7}, {"member": "Mo(CO)5(thf) (L = thf, tetrahydrofuran)", "note": "ωB97M-V lies 0.41 eV outside the other functionals' range for this value, so the main value is unsure. In smaller compounds of transition metals where it did so, CCSD(T) usually lay towards the others.", "ωB97M-V": 6.86, "PBE0-D3(BJ)": 7.27, "r²SCAN-D4": 7.4, "B2GP-PLYP-D3(BJ)": 7.39}, {"member": "Mo(CO)5(SMe2) (L = SMe2, dimethyl sulfide)", "note": "ωB97M-V lies 0.35 eV outside the other functionals' range for this value, so the main value is unsure. In smaller compounds of transition metals where it did so, CCSD(T) usually lay towards the others.", "ωB97M-V": 7.12, "PBE0-D3(BJ)": 7.47, "r²SCAN-D4": 7.6, "B2GP-PLYP-D3(BJ)": 7.63}], "agreement": {"margin": 0.05, "all methods": {"on_each_member's_sign": {"agree": 14, "disagree": 0}, "on_each_pair's_order": {"agree": 77, "disagree": 1, "too_close_to_tell": 13}}, "PBE0-D3(BJ) against ωB97M-V": {"on_each_member's_sign": {"agree": 14, "disagree": 0}, "on_each_pair's_order": {"agree": 78, "disagree": 0, "too_close_to_tell": 13}, "mean_difference": 0.403, "mean_absolute_difference_as_percent_of_the_mean_size": 5.5, "mean_absolute_difference_in_changes_between_members_as_percent_of_their_mean_size": 13.6}, "r²SCAN-D4 against ωB97M-V": {"on_each_member's_sign": {"agree": 14, "disagree": 0}, "on_each_pair's_order": {"agree": 77, "disagree": 1, "too_close_to_tell": 13}, "mean_difference": 0.561, "mean_absolute_difference_as_percent_of_the_mean_size": 7.7, "mean_absolute_difference_in_changes_between_members_as_percent_of_their_mean_size": 19.4}, "B2GP-PLYP-D3(BJ) against ωB97M-V": {"on_each_member's_sign": {"agree": 14, "disagree": 0}, "on_each_pair's_order": {"agree": 78, "disagree": 0, "too_close_to_tell": 13}, "mean_difference": 0.526, "mean_absolute_difference_as_percent_of_the_mean_size": 7.2, "mean_absolute_difference_in_changes_between_members_as_percent_of_their_mean_size": 8.6}}}, {"quantity": "the adiabatic electron affinity, in eV", "methods_and_checks": ["Single points in PySCF, in a triple-zeta basis with diffuse functions (quadruple zeta for CCSD(T)), on ωB97X-D3(BJ) structures, with a shared spin–orbit shift and, unless the value is vertical, zero-point energy. A member may never have been made. Each ion has the lowest form that any start reached. Other isomers weren't searched for, and may lie lower. The check that follows covers only the members that are marked as within it. On 36 measured adiabatic electron affinities of transition metals' compounds (mostly oxides and carbonyls, with only two halides), ωB97M-V is off by a mean of 0.20 eV (9.8%), which passes the limit of 12% that was set beforehand, as do its trends."], "members": [{"member": "Mo(C2H4)(CO)5 (L = C2H4, ethylene)", "note": "Mo(C2H4)(CO)5⁻ has 2 stretched or broken Mo–C bonds (3.69, 4.65 Å). Without the long bonds, its pieces are C5MoO5 (Hirshfeld charge -0.95) and C2H4 (Hirshfeld charge -0.05). So this value isn't comparable with an intact ion's.", "ωB97M-V": 0.62, "PBE0-D3(BJ)": 0.89, "r²SCAN-D4": 1.03, "B2GP-PLYP-D3(BJ)": 0.77}, {"member": "Mo(vtms)(CO)5 (L = vtms, vinyltrimethylsilane)", "note": "Mo(vtms)(CO)5⁻ has 2 stretched or broken Mo–C bonds (3.66, 4.29 Å). Without the long bonds, its pieces are C5MoO5 (Hirshfeld charge -0.91) and C5H12Si (Hirshfeld charge -0.10). So this value isn't comparable with an intact ion's.", "ωB97M-V": 0.72, "PBE0-D3(BJ)": 1.0, "r²SCAN-D4": 1.12, "B2GP-PLYP-D3(BJ)": 0.81}, {"member": "Mo(C2Me2)(CO)5 (L = C2Me2, 2-butyne)", "note": "Mo(C2Me2)(CO)5⁻ has 2 stretched or broken Mo–C bonds (3.56 Å). Without the long bonds, its pieces are C5MoO5 (Hirshfeld charge -0.94) and C4H6 (Hirshfeld charge -0.06). So this value isn't comparable with an intact ion's.", "ωB97M-V": 0.76, "PBE0-D3(BJ)": 1.01, "r²SCAN-D4": 1.12, "B2GP-PLYP-D3(BJ)": 0.87}, {"member": "Mo(CO)6 (L = CO, carbonyl)", "note": "It's within the check.", "ωB97M-V": 0.3, "PBE0-D3(BJ)": 0.6, "r²SCAN-D4": 0.82, "B2GP-PLYP-D3(BJ)": 0.37}, {"member": "Mo(CO)5(N2) (L = N2, dinitrogen)", "note": "Mo(CO)5(N2)⁻ has 1 stretched or broken Mo–N bond (4.57 Å). Without the long bond, its pieces are C5MoO5 (Hirshfeld charge -0.99) and N2 (Hirshfeld charge -0.01). So this value isn't comparable with an intact ion's.", "ωB97M-V": 1.05, "PBE0-D3(BJ)": 1.18, "r²SCAN-D4": 1.29, "B2GP-PLYP-D3(BJ)": 1.09}, {"member": "Mo(CO)5(CNMe) (L = CNMe, methyl isocyanide)", "note": "The lowest form found of Mo(CO)5(CNMe)⁻ doesn't hold its electron in ωB97M-V."}, {"member": "Mo(CO)5(PF3) (L = PF3, trifluorophosphine)", "ωB97M-V": 0.49, "PBE0-D3(BJ)": 0.78, "r²SCAN-D4": 1.01, "B2GP-PLYP-D3(BJ)": 0.6}, {"member": "Mo(CO)5(PH3) (L = PH3, phosphine)", "note": "Mo(CO)5(PH3)⁻ has 1 stretched or broken Mo–P bond (3.99 Å). Without the long bond, its pieces are C5MoO5 (Hirshfeld charge -0.95) and PH3 (Hirshfeld charge -0.05). So this value isn't comparable with an intact ion's.", "ωB97M-V": 0.51, "PBE0-D3(BJ)": 0.69, "r²SCAN-D4": 0.91, "B2GP-PLYP-D3(BJ)": 0.47}, {"member": "Mo(CO)5(PMe3) (L = PMe3, trimethylphosphine)", "note": "Mo(CO)5(PMe3)⁻ has 1 stretched or broken Mo–P bond (4.85 Å). Without the long bond, its pieces are C5MoO5 (Hirshfeld charge -0.92) and C3H9P (Hirshfeld charge -0.08). So this value isn't comparable with an intact ion's.", "ωB97M-V": 0.09, "PBE0-D3(BJ)": 0.22, "r²SCAN-D4": 0.42, "B2GP-PLYP-D3(BJ)": -0.02}, {"member": "Mo(CO)5(NMe3) (L = NMe3, trimethylamine)", "note": "Mo(CO)5(NMe3)⁻ has 1 stretched or broken Mo–N bond (4.54 Å). Without the long bond, its pieces are C5MoO5 (Hirshfeld charge -0.95) and C3H9N (Hirshfeld charge -0.06). So this value isn't comparable with an intact ion's.", "ωB97M-V": 0.65, "PBE0-D3(BJ)": 0.89, "r²SCAN-D4": 1.0, "B2GP-PLYP-D3(BJ)": 0.61}, {"member": "Mo(CO)5(py) (L = py, pyridine)", "ωB97M-V": 0.68, "PBE0-D3(BJ)": 0.83, "r²SCAN-D4": 0.97, "B2GP-PLYP-D3(BJ)": 0.66}, {"member": "Mo(CO)5(OH2) (L = OH2, aqua)", "note": "Mo(CO)5(OH2)⁻ has 1 stretched or broken Mo–O bond (3.49 Å). Without the long bond, its pieces are C5MoO5 (Hirshfeld charge -0.92) and OH2 (Hirshfeld charge -0.08). So this value isn't comparable with an intact ion's.", "ωB97M-V": 1.3, "PBE0-D3(BJ)": 1.54, "r²SCAN-D4": 1.6, "B2GP-PLYP-D3(BJ)": 1.4}, {"member": "Mo(CO)5(thf) (L = thf, tetrahydrofuran)", "note": "Mo(CO)5(thf)⁻ has 1 stretched or broken Mo–O bond (4.79 Å). Without the long bond, its pieces are C5MoO5 (Hirshfeld charge -0.92) and C4H8O (Hirshfeld charge -0.08). So this value isn't comparable with an intact ion's.", "ωB97M-V": 0.96, "PBE0-D3(BJ)": 1.2, "r²SCAN-D4": 1.26, "B2GP-PLYP-D3(BJ)": 0.98}, {"member": "Mo(CO)5(SMe2) (L = SMe2, dimethyl sulfide)", "note": "Mo(CO)5(SMe2)⁻ has 1 stretched or broken C–S bond (3.78 Å) and 1 new C–C contact at a bonding distance (1.53 Å). So this value isn't comparable with an intact ion's. That form came from a start with a ligand already split, which anions with most other ligands didn't have.", "ωB97M-V": 0.72, "PBE0-D3(BJ)": 0.89, "r²SCAN-D4": 1.09, "B2GP-PLYP-D3(BJ)": 0.61}], "agreement": {"margin": 0.05, "all methods": {"on_each_member's_sign": {"agree": 12, "disagree": 0, "too_close_to_tell": 1}, "on_each_pair's_order": {"agree": 61, "disagree": 2, "too_close_to_tell": 15}}, "PBE0-D3(BJ) against ωB97M-V": {"on_each_member's_sign": {"agree": 13, "disagree": 0}, "on_each_pair's_order": {"agree": 65, "disagree": 1, "too_close_to_tell": 12}, "mean_difference": 0.221, "mean_absolute_difference_as_percent_of_the_mean_size": 32.4, "mean_absolute_difference_in_changes_between_members_as_percent_of_their_mean_size": 20.0}, "r²SCAN-D4 against ωB97M-V": {"on_each_member's_sign": {"agree": 13, "disagree": 0}, "on_each_pair's_order": {"agree": 65, "disagree": 1, "too_close_to_tell": 12}, "mean_difference": 0.368, "mean_absolute_difference_as_percent_of_the_mean_size": 54.1, "mean_absolute_difference_in_changes_between_members_as_percent_of_their_mean_size": 26.8}, "B2GP-PLYP-D3(BJ) against ωB97M-V": {"on_each_member's_sign": {"agree": 12, "disagree": 0, "too_close_to_tell": 1}, "on_each_pair's_order": {"agree": 64, "disagree": 2, "too_close_to_tell": 12}, "mean_difference": 0.0285, "mean_absolute_difference_as_percent_of_the_mean_size": 11.4, "mean_absolute_difference_in_changes_between_members_as_percent_of_their_mean_size": 28.4}}}, {"quantity": "the peak of the total cross section for ionisation by electrons, in Å²", "methods_and_checks": ["The binary-encounter-Bethe (BEB) model, on PySCF's Hartree–Fock orbitals with its threshold moved to DFT's ionisation energy, or on G₀W₀'s levels from ωB97X-D3(BJ). Both have core potentials beyond Ne. On 1 measured peak cross section of a transition metal's compound, BEB on Hartree–Fock's levels is off by 0.30 Å² (2.0%), but that is too few to judge."], "members": [{"member": "Mo(C2H4)(CO)5 (L = C2H4, ethylene)", "BEB on Hartree–Fock's levels": 22.7, "BEB on G₀W₀'s levels": 26.8}, {"member": "Mo(vtms)(CO)5 (L = vtms, vinyltrimethylsilane)", "BEB on Hartree–Fock's levels": 33.6, "BEB on G₀W₀'s levels": 39.5}, {"member": "Mo(C2Me2)(CO)5 (L = C2Me2, 2-butyne)", "BEB on Hartree–Fock's levels": 27.0, "BEB on G₀W₀'s levels": 31.8}, {"member": "Mo(CO)6 (L = CO, carbonyl)", "BEB on Hartree–Fock's levels": 20.3, "BEB on G₀W₀'s levels": 23.6}, {"member": "Mo(CO)5(N2) (L = N2, dinitrogen)", "BEB on Hartree–Fock's levels": 20.4, "BEB on G₀W₀'s levels": 23.9}, {"member": "Mo(CO)5(CNMe) (L = CNMe, methyl isocyanide)", "BEB on Hartree–Fock's levels": 24.4, "BEB on G₀W₀'s levels": 28.5}, {"member": "Mo(CO)5(PF3) (L = PF3, trifluorophosphine)", "BEB on Hartree–Fock's levels": 21.9, "BEB on G₀W₀'s levels": 26.3}, {"member": "Mo(CO)5(PH3) (L = PH3, phosphine)", "BEB on Hartree–Fock's levels": 22.7, "BEB on G₀W₀'s levels": 26.2}, {"member": "Mo(CO)5(PMe3) (L = PMe3, trimethylphosphine)", "BEB on Hartree–Fock's levels": 29.8, "BEB on G₀W₀'s levels": 34.8}, {"member": "Mo(CO)5(NMe3) (L = NMe3, trimethylamine)", "BEB on Hartree–Fock's levels": 28.3, "BEB on G₀W₀'s levels": 33.0}, {"member": "Mo(CO)5(py) (L = py, pyridine)", "BEB on Hartree–Fock's levels": 29.6, "BEB on G₀W₀'s levels": 35.0}, {"member": "Mo(CO)5(OH2) (L = OH2, aqua)", "BEB on Hartree–Fock's levels": 20.9, "BEB on G₀W₀'s levels": 24.4}, {"member": "Mo(CO)5(thf) (L = thf, tetrahydrofuran)", "BEB on Hartree–Fock's levels": 28.9, "BEB on G₀W₀'s levels": 34.2}, {"member": "Mo(CO)5(SMe2) (L = SMe2, dimethyl sulfide)", "BEB on Hartree–Fock's levels": 26.8, "BEB on G₀W₀'s levels": 31.6}], "agreement": {"BEB on G₀W₀'s levels against BEB on Hartree–Fock's levels": {"on_each_member's_sign": {"agree": 14, "disagree": 0}, "on_each_pair's_order": {"agree": 88, "disagree": 2, "too_close_to_tell": 1}, "mean_difference": 4.45, "mean_absolute_difference_as_percent_of_the_mean_size": 17.4, "mean_absolute_difference_in_changes_between_members_as_percent_of_their_mean_size": 19.5}}}, {"quantity": "the mean static electronic polarisability, in Å³", "methods_and_checks": ["ωB97M-V without its VV10 term, in PySCF, with all electrons in x2c-TZVPPall and diffuse functions. The polarisability is the electronic part alone, from the dipole in small static fields. The check that follows covers only the members that are marked as within it. On 16 measured polarisabilities (of hydrides, halides, three metallocenes and OsO4), ωB97M-V is off by a mean of 0.31 Å³ (3.6%), which passes the limit of 6% that was set beforehand, as do its trends."], "members": [{"member": "Mo(C2H4)(CO)5 (L = C2H4, ethylene)", "ωB97M-V": 22.2}, {"member": "Mo(vtms)(CO)5 (L = vtms, vinyltrimethylsilane)", "ωB97M-V": 31.2}, {"member": "Mo(C2Me2)(CO)5 (L = C2Me2, 2-butyne)", "ωB97M-V": 25.5}, {"member": "Mo(CO)6 (L = CO, carbonyl)", "ωB97M-V": 21.0}, {"member": "Mo(CO)5(N2) (L = N2, dinitrogen)", "ωB97M-V": 21.2}, {"member": "Mo(CO)5(CNMe) (L = CNMe, methyl isocyanide)", "ωB97M-V": 24.5}, {"member": "Mo(CO)5(PF3) (L = PF3, trifluorophosphine)", "ωB97M-V": 21.9}, {"member": "Mo(CO)5(PH3) (L = PH3, phosphine)", "ωB97M-V": 22.7}, {"member": "Mo(CO)5(PMe3) (L = PMe3, trimethylphosphine)", "ωB97M-V": 27.7}, {"member": "Mo(CO)5(NMe3) (L = NMe3, trimethylamine)", "ωB97M-V": 25.3}, {"member": "Mo(CO)5(py) (L = py, pyridine)", "ωB97M-V": 28.5}, {"member": "Mo(CO)5(OH2) (L = OH2, aqua)", "ωB97M-V": 19.9}, {"member": "Mo(CO)5(thf) (L = thf, tetrahydrofuran)", "ωB97M-V": 26.0}, {"member": "Mo(CO)5(SMe2) (L = SMe2, dimethyl sulfide)", "ωB97M-V": 25.5}]}]}